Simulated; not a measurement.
{"what": "The least recoil energy that knocks HfCl₄ off a surface, as in sputtering and in the ion step of plasma atomic layer etching", "surface": "bare amorphous HfO₂, then modified (O replaced by 2 Cl: 9 in the cell, or 7.5 per nm²)", "kick": "It's given to the group HfCl₄, led by its Hf, with ligands that it shared with its neighbours, along the outward normal. All its atoms get the same velocity, whereas a real collision usually hits one. Of a recoil of the Hf alone, only 56% would be the motion of the group as a whole, so its threshold could be quite different.", "series": "Other records change the material, its ending, the modifier, its coverage, the kicked atoms or the angle.", "method": "Born–Oppenheimer molecular dynamics in plane-wave PAW DFT, with r²SCAN in VASP, a cutoff of 400 eV and no dipole correction. It has Γ alone, Gaussian smearing of 0.08 eV, whose free energy it follows, and the PAW files Cl, H, Hf_pv and O.", "search": "The kicked atoms are given one common velocity, and the rest start still, at 0 K. Velocity Verlet moves them on VASP's forces, with no thermostat and a time step that keeps each move under about 0.1 Å. As bonds stretch, the electrons are solved again from spin-polarised starts, and a lower state is taken. A trial near the threshold then goes back to about where that state became the lower. The energy that it still gains is added to the outward motion of the kicked atoms and their ligands. A trial ends once the leading atom has turned back, or has come clear, with whatever it carries, by 2.5 Å more than the covalent radii's sum and at least 4 Å, or by 0.8 Å less once it's over the whole slab and pulled by under 0.2 eV/Å. One that does neither in 1.6 ps or 700 steps, or that nears the slab's next image, counts as not leaving. One that is clear counts as leaving if it has energy to spare. That is its kinetic energy along the normal, less the binding that remains and the numerical drift of the total energy, of which a hot molecule, or one with atoms that weren't kicked, is charged only its rise's share. The binding comes from the slab and the fragment calculated apart, each neutral and as it stands. Kicks are tried until one that takes it off and one that doesn't lie within 6%. That assumes that a stronger kick never does less, which can fail where the atom runs into others or can take them with it. Where that seemed likely, a weaker kick was tried too.", "limits": "This is one site and one direction, and counts only the first flight. What leaves is taken to be neutral, and the electrons stay in their lowest state that was found. Their total spin is free to change, which a real flight may be too quick for, and would then cost more. There are no vibrations, which would spread the threshold, and no spin–orbit coupling, which would lower it for a heavy open-shell atom. It isn't the ion energy at which sputtering begins, since an ion passes on only part of its energy, and that has to be turned outwards.", "check_against_measurements": "Three thresholds in r²SCAN were checked against electron-beam damage. A threshold's largest part is the energy to free an atom, which was checked by 24 elements' cohesive energies, without zero-point or spin–orbit terms. In r²SCAN those are a mean of 0.36 eV (6%) off, and the differences between elements 0.51 eV (25%), of which 94% have the right sign. The three thresholds meet the marks that were set beforehand, and those differences miss theirs, of 20%. Neither check has a surface of this sort, so it's unchecked.", "slab": "Hf₂₈Cl₁₈H₆O₅₀, over 119 Å². The slab was cut from a glass that the learned potential PET-MAD-S 1.6 quenched from the melt, and that r²SCAN+rVV10 relaxed to zero stress. Its lower part is held, and carries three split water molecules. That potential placed the water, and annealed the slab, and r²SCAN+rVV10 then chose among several forms. Of the surface before its modification: This is one patch of 1.2 nm² of one glass, whose sites differ from each other and from other patches'. The modified layer is the lowest, in r²SCAN+rVV10 in our DFT code, of those that learned potentials proposed after 17,374 trial structures. A plasma leaves a layer that is less ordered, and often thicker. Its lattice is r²SCAN+rVV10's, from our DFT code. Its free atoms were relaxed in r²SCAN in VASP, to a largest force of 0.04 eV/Å.", "threshold_in_r²SCAN": {"eV": 5.61, "between_eV": [5.519, 5.693], "found": "as the middle of those two kicks, to within 1.6%", "the_Hf_leaves_just_above_it_as": "HfCl₄", "ratio_to_the_frozen_removal_energy": 1.46}, "doubts": ["Some of these results are doubtful; see the notes after them."], "the_kicked_atoms": {"about": "In r²SCAN, before the kick. Bonds are judged by distance, up to 1.25 times the covalent radii's sum, but none is counted between a compound's cations, and only one for an H on a non-metal. Bader's charges scatter by about 0.1 e between like atoms.", "kicked_mass_Da": 320.3, "depth_of_the_Hf_under_the_highest_atom_Å": 1.39, "bonds_to_the_rest_Å": {"Hf–Cl": [2.61, 2.62], "Cl–Hf": [2.47]}, "bonds_within_the_group_Å": {"Hf–Cl": [2.32, 2.32, 2.34, 2.66]}, "Bader_charges_e": {"the_kicked_Hf": 2.36, "the_whole_group": -0.04, "mean_of_the_atoms_that_hold_it": {"Cl": -0.67, "Hf": 2.38}}, "the_slab's_gap_on_these_k_points_eV": 3.47}, "frozen_removal_energy": {"about": "The energy to take the kicked atoms far away with every atom frozen, theirs and the slab's, as single points on the r²SCAN structure. The slab and the free atoms are each neutral, and each the lowest that a few starting spins led to. The other methods start from r²SCAN's electronic states, and only rVV10 has long-range dispersion. Nothing relaxes, so it's more than a desorption energy.", "eV": {"r²SCAN": 3.85, "r²SCAN+rVV10": 4.27, "PBEsol": 3.77, "RPBE": 2.6, "HSE06": 3.59}, "the_methods": "agree that it costs energy", "spread_eV": 1.67, "spread_%_of_r²SCAN's": 43.4, "moments_in_r²SCAN_μB": {"free HfCl₄": 0, "the slab that is left": 0.0}}, "trials_in_r²SCAN": [{"kick_eV": 4.691, "outcome": "Hf₂Cl₉ comes clear, but would fall back", "after_fs": 647, "steps_calculated": 217, "highest_rise_of_the_group's_centre_Å": 5.0, "kinetic_energy_along_the_normal_eV": 0.69, "binding_that_remains_eV": 2.87, "spare_eV": -2.2, "drift_of_the_total_energy_%_of_the_kick": 1.6}, {"kick_eV": 5.351, "outcome": "Hf₂Cl₉ comes clear, but would fall back", "after_fs": 656, "steps_calculated": 220, "highest_rise_of_the_group's_centre_Å": 5.68, "kinetic_energy_along_the_normal_eV": 0.78, "binding_that_remains_eV": 2.75, "spare_eV": -2.0, "drift_of_the_total_energy_%_of_the_kick": 1.7}, {"kick_eV": 5.519, "outcome": "Hf₂Cl₉ comes clear, but would fall back", "after_fs": 644, "steps_calculated": 216, "highest_rise_of_the_group's_centre_Å": 5.61, "kinetic_energy_along_the_normal_eV": 0.79, "binding_that_remains_eV": 2.82, "spare_eV": -2.07, "drift_of_the_total_energy_%_of_the_kick": 2.0}, {"kick_eV": 5.693, "outcome": "HfCl₄ leaves", "after_fs": 683, "steps_calculated": 229, "highest_rise_of_the_group's_centre_Å": 7.11, "kinetic_energy_along_the_normal_eV": 0.92, "binding_that_remains_eV": 0.15, "spare_eV": 0.73, "drift_of_the_total_energy_%_of_the_kick": 2.1}], "the_slowest_flight_that_left": {"about": "In r²SCAN, after the kick of 5.693 eV. The rise, the kinetic energy and the pull are along the normal, for the centre of mass of the kicked atoms with any ligands that hung on them, less any that have broken away. Their moment is that within the PAW spheres, which hold only part of it.", "columns": ["fs", "rise_Å", "kinetic_energy_eV", "the_cell's_potential_energy_eV", "pull_back_eV_per_Å", "moment_μB"], "rows": [[29.04, 0.52, 4.91, 0.58, 2.17, 0.0], [59.04, 1.01, 3.93, 0.84, 1.64, 0.0], [95.04, 1.54, 3.33, 1.07, 0.72, 0.0], [131.04, 2.04, 3.05, 1.68, 0.56, 0.0], [167.04, 2.51, 2.73, 1.59, 0.68, 0.0], [206.04, 3.0, 2.44, 1.82, 0.67, 0.0], [251.04, 3.52, 1.93, 2.09, 1.12, 0.0], [299.03, 4.0, 1.53, 1.99, 0.36, 0.0], [353.03, 4.51, 1.41, 2.25, 0.49, 0.0], [410.03, 5.01, 1.18, 2.43, 0.31, 0.0], [470.03, 5.5, 1.01, 2.55, 0.29, 0.0], [536.03, 6.0, 0.94, 2.76, 0.05, 0.0], [602.02, 6.5, 0.94, 2.53, 0.0, 0.0], [671.02, 7.02, 0.92, 3.08, 0.05, 0.0]], "hardest_pull_eV_per_Å": 2.19, "at_a_rise_of_Å": 0.57, "as_HfCl₄_comes_clear": {"angle_from_the_normal_deg": 40, "kinetic_energy_of_its_sideways_motion_eV": 0.63, "kinetic_energy_of_its_rotation_and_vibration_eV": 0.53, "kinetic_energy_of_the_slab_eV": 0.72, "largest_move_of_an_atom_of_the_slab_Å": 5.73}}, "tests_of_the_method": {"The frozen removal energy in r²SCAN on a shifted 2×2 mesh": {"eV": 3.86, "difference_eV": 0.01, "difference_%": 0.3}}, "structure": {"about": "In Å, with atoms counted from 0.", "cell": [[11.045, 0.0, 0.0], [-0.301, 10.819, 0.0], [0.0, 0.0, 29.7]], "symbols": ["O", "O", "O", "Hf", "Hf", "O", "O", "O", "Hf", "O", "Hf", "Hf", "O", "O", "O", "O", "O", "Hf", "O", "Hf", "Hf", "O", "O", "O", "O", "O", "O", "Hf", "O", "O", "Hf", "O", "Hf", "Hf", "O", "Hf", "O", "O", "O", "Hf", "O", "H", "H", "O", "H", "H", "O", "H", "H", "O", "Hf", "O", "O", "O", "O", "O", "Hf", "Hf", "O", "O", "Hf", "O", "O", "Hf", "O", "O", "O", "Hf", "O", "Hf", "Hf", "O", "O", "Hf", "Hf", "Hf", "O", "O", "Hf", "O", "O", "O", "Cl", "Cl", "Cl", "Cl", "Cl", "Cl", "Cl", "Cl", "Cl", "Cl", "Hf", "Hf", "Cl", "Cl", "Cl", "Cl", "Cl", "Cl", "Cl", "Cl"], "positions": [[4.261, 1.958, 4.916], [9.528, 8.735, 4.066], [10.165, 4.413, 4.75], [1.026, 4.792, 4.981], [-0.088, 9.996, 4.558], [4.146, 7.474, 2.655], [6.901, 8.256, 4.61], [1.971, 3.436, 3.627], [3.057, 7.979, 4.209], [5.046, 4.194, 6.951], [2.333, 1.742, 4.914], [5.618, 2.347, 6.356], [9.872, 0.572, 5.287], [7.57, 2.533, 5.751], [1.544, 9.102, 3.87], [0.983, 5.385, 6.872], [2.018, 6.307, 4.3], [8.725, 8.243, 5.782], [9.403, 6.454, 6.39], [8.717, 4.309, 6.109], [5.617, 9.168, 6.042], [10.53, 9.066, 6.431], [4.279, 2.08, 8.061], [5.564, 0.263, 6.567], [1.72, 0.124, 5.932], [3.958, 7.954, 6.117], [6.887, 7.56, 6.973], [8.797, 1.012, 6.78], [7.66, 9.826, 6.836], [9.74, 2.813, 7.216], [-0.152, 6.857, 7.828], [7.726, 4.499, 7.956], [0.732, 10.249, 7.7], [0.517, 3.438, 7.92], [1.548, 3.061, 6.13], [6.206, 5.764, 7.69], [1.466, 8.172, 7.661], [6.846, 1.814, 8.203], [5.192, 9.052, 8.168], [3.387, 7.977, 8.179], [6.962, 5.309, 5.578], [6.879, 6.044, 4.958], [6.892, 8.544, 3.691], [1.034, 0.885, 3.479], [0.503, 1.544, 3.021], [2.618, 3.776, 3.006], [4.565, 9.685, 4.312], [4.377, 10.627, 4.22], [3.936, 6.808, 2.0], [4.171, 6.137, 8.343], [4.079, 3.969, 8.808], [9.339, 8.095, 8.641], [10.065, 0.191, 8.189], [10.329, 4.999, 8.658], [5.887, 4.533, 9.641], [2.79, 10.127, 8.696], [5.119, 0.297, 8.668], [7.379, 8.785, 8.777], [1.041, 1.505, 8.393], [3.89, 3.073, 10.695], [7.466, 3.137, 9.517], [0.029, 3.153, 10.25], [0.201, 6.916, 9.871], [4.834, 1.838, 12.018], [6.804, 6.957, 9.471], [0.375, 9.941, 9.84], [6.469, 10.441, 9.659], [10.791, 1.086, 9.945], [8.423, 4.457, 10.708], [10.309, 5.177, 10.655], [2.266, 10.263, 10.824], [2.122, 4.031, 9.165], [6.489, 1.97, 10.925], [10.098, 8.378, 10.633], [7.517, 11.176, 11.205], [-1.143, 4.196, 15.643], [1.637, 1.219, 11.035], [8.391, 9.421, 10.589], [1.948, 3.199, 11.1], [9.076, 6.74, 11.318], [4.323, 0.489, 10.589], [8.537, 12.467, 10.067], [9.756, 11.306, 12.384], [2.94, 2.879, 13.415], [6.29, 7.674, 12.568], [6.336, 11.31, 13.381], [3.525, -0.209, 13.138], [1.462, 5.43, 11.994], [0.829, 3.107, 16.196], [-2.082, 9.103, 14.808], [3.395, 7.959, 10.688], [-2.616, 2.431, 15.977], [7.112, 5.967, 11.164], [-1.866, 7.542, 16.534], [-1.502, 5.256, 17.844], [0.115, 6.396, 15.255], [7.981, 5.771, 15.043], [5.918, 4.279, 12.73], [10.043, 3.811, 13.146], [0.738, 8.753, 12.447], [-0.362, 8.623, 17.926], [-3.847, 7.911, 17.678]], "held_atoms": [0, 1, 2, 3, 4, 5, 6, 7, 8, 9, 10, 11, 12, 13, 14, 15, 16, 17, 18, 19, 20, 21, 22, 23, 24, 25, 26, 27, 28, 29, 30, 31, 32, 33, 34, 35, 36, 37, 38, 39, 40, 41, 42, 43, 44, 45, 46, 47, 48], "kicked_atoms": [93, 89, 100, 101, 94], "direction_of_the_kick": [0, 0, 1], "moves_of_over_0.2_Å_by_the_end_of_the_trial_at_5.693_eV": {"Hf 75": [-1.09, 2.71, 1.97], "O 77": [0.1, 0.19, -0.08], "Cl 82": [-0.1, 0.2, 0.08], "Cl 84": [0.25, 0.26, -0.1], "Cl 87": [-0.45, -0.16, 0.26], "Cl 88": [-1.76, 2.16, 0.57], "Cl 89": [0.53, -2.57, 9.69], "Cl 91": [-1.65, 3.29, 1.2], "Hf 93": [0.9, -3.1, 7.3], "Cl 94": [2.32, -0.63, 4.56], "Cl 95": [-0.79, 2.39, 2.26], "Cl 96": [0.9, 0.67, 4.96], "Cl 97": [-0.15, 0.26, -0.07], "Cl 98": [-2.4, 4.46, 2.67], "Cl 100": [0.2, -5.08, 7.92], "Cl 101": [1.03, -4.48, 5.32]}}, "notes_on_the_results": {"doubts": ["At 5.519 eV, Hf₂Cl₉ came clear with no moment, though it has an odd number of electrons when neutral. So it's probably an ion there, and the binding that remains, 2.82 eV (51% of the kick), includes the cost of making it neutral. As an ion, it may leave after a weaker kick."]}, "run_times": ["r²SCAN relaxation in VASP (102 atoms): 785 s on 32 vCPUs (AMD EPYC).", "single point in VASP (r²SCAN), 8 runs (91 to 102 atoms): 123 to 377 s each on 32 vCPUs (AMD EPYC).", "single points of a free atom or molecule in VASP, in several spin states (r²SCAN), 5 runs (5 to 11 atoms): 202 to 1,149 s each on 16 vCPUs (AMD EPYC, Intel Xeon).", "a leg of a r²SCAN trajectory in VASP, 10 runs (102 atoms): 336 to 4,872 s each on 32 vCPUs (AMD EPYC).", "single points in VASP (r²SCAN, r²SCAN+rVV10, PBEsol, RPBE), 2 runs (97 to 102 atoms): 215 to 344 s each on 32 vCPUs (AMD EPYC).", "single points of a free atom or molecule in VASP, in several spin states (r²SCAN, r²SCAN+rVV10, PBEsol, RPBE) (5 atoms): 209 s on 16 vCPUs (AMD EPYC).", "r²SCAN single point in VASP, with Bader's charges by critic2 (102 atoms): 167 s on 32 vCPUs (AMD EPYC).", "single points in VASP (r²SCAN, HSE06), 2 runs (97 to 102 atoms): 748 to 1,178 s each on 32 vCPUs (AMD EPYC).", "single points of a free atom or molecule in VASP, in several spin states (r²SCAN, HSE06) (5 atoms): 256 s on 16 vCPUs (AMD EPYC)."]}